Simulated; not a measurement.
{"reaction": "[Sb(OH)3]2 → 2 Sb(OH)3", "what": "Splitting the dimer of trihydroxoantimony, in the gas", "ligands": {"OH": "hydroxo"}, "about": "Each species is calculated as one uncharged molecule in vacuum, in its lowest form found, whatever its form in a real solid, liquid or vapour. Molecules are chosen to fill series, and some have never been made.", "series": ["Splitting the dimer of M(OH)3, in the gas", "Splitting the dimer of SbZ3, in the gas"], "method": {"program": "The DFT code, in Gaussian basis sets, with all electrons and scalar relativity (X2C).", "structures": "Shapes, conformers and spins were searched with the learned potential OrbMol-v2. The lowest few of each spin were then relaxed in PBE0-D3(BJ), which also gave the harmonic vibrations. That used x2c-TZVPPall on C and H, and the energies' basis on other atoms.", "energies": "Single points on those structures, each with a search for lower electronic states, in x2c-TZVPPall (quadruple zeta from K on) with added diffuse functions, and with no counterpoise correction. Open shells are unrestricted, and so is a singlet where that lowers it. Each species has the spin that is lowest in ωB97M-V, which is the main method. ωB97M(2) is a double hybrid.", "CCSD(T)": "On restricted Hartree–Fock orbitals, in x2c-TZVPPall, plus MP2's change on going to x2c-QZVPPall with added diffuse functions. Hf to Hg instead have cc-pwCVTZ-PP and cc-pwCVQZ-PP, with core potentials. The valence is correlated, with any shells just under it, and the rest is frozen. It isn't extrapolated to a complete basis.", "thermal_terms": "An ideal gas at 1 bar, of rigid rotors with PBE0-D3(BJ)'s unscaled harmonic vibrations. The entropy of modes under about 100 cm⁻¹ is damped by Grimme's formula. Only one conformer counts, so entropies and free energies of floppy molecules are rough. All the methods share these terms, and the spin–orbit shift.", "charges_and_bond_orders": "Intrinsic charges and spin populations come from the DFT code's own form of intrinsic atomic orbitals, and bond orders are Wiberg–Mayer indices in similar orbitals.", "spin_orbit_coupling": "Its shift is that of self-consistent two-component PBE0, in a triple-zeta basis with spin–orbit core potentials on heavy atoms. A light degenerate radical has its first-order lowering instead, and a free F, Cl or Br atom has its hydride's shift plus that lowering (an atom's from the DFT code's built-in PBE atom)."}, "check_against_measurements": "This reaction counts as unchecked, as the check had too few cases like it. On 20 measured enthalpies of splitting dimers (halides of Li, Na, K, Al, Ga, In, Sn and Fe, and Al2Me6), ωB97M-V is off by a mean of 5 kJ/mol (3.1%), and passes the marks that were set beforehand.", "check_of_the_search": "Of 139 random reactions that were searched again, with 2.5 times the effort and other random starts, 0 of 263 species and 2 of 32 saddles came out over 4 kJ/mol lower. The largest fall in a barrier was 41 kJ/mol (13%). The reaction enthalpies moved by a mean of 0.1 kJ/mol (0.04%). That leaves out 1 whose repeat hadn't ended.", "products_less_reactants": {"enthalpy_at_298_K_kJ_per_mol": {"ωB97M-V": 69.5, "PBE0-D3(BJ)": 66.5, "r²SCAN-D4": 69.5, "ωB97M(2)": 67.7, "CCSD(T)": 68.8}, "agreement": "The 5 values agree on its sign. They span 3 kJ/mol, or 4% of ωB97M-V's.", "its_parts_kJ_per_mol": {"ωB97M-V electronic energy": 77.9, "spin–orbit shift": -0.2, "PBE0-D3(BJ) zero-point energy": -11.2, "heating to 298 K": 3.0}, "PBE0-D3(BJ)_entropy_at_298_K_J_per_mol_K": 213, "ωB97M-V_Gibbs_energy_at_1_bar_kJ_per_mol": {"298 K": 6, "500 K": -38, "700 K": -81}, "D3(BJ)_dispersion's_part_of_PBE0's_value_kJ_per_mol": 16.5}, "ceilings_on_the_rate": {"method": "A rough ceiling, as no path was searched: the equilibrium constant, times the rate at which the two products would rejoin if every collision of hard spheres 5 Å across did so, and at most kT/h. A barrier to rejoining, a change of spin or the need to line up makes the real rate lower, perhaps by powers of ten. It's the forward rate alone, in the high-pressure limit, so a small molecule at a reactor's pressure can be far slower, and a surface far faster. The rates aren't checked against measurements, and an error of 10 kJ/mol changes one 8-fold at 300 °C. The methods share their entropies, whose error can be tenfold too, and isn't in the spread.", "200 °C": {"log10_of_the_rate_per_s": {"ωB97M-V": 12.9, "PBE0-D3(BJ)": 13.0, "r²SCAN-D4": 12.9, "ωB97M(2)": 13.0, "CCSD(T)": 12.9}, "spread_across_methods_in_powers_of_ten": 0.1, "at the cap that kT/h sets": ["PBE0-D3(BJ)", "ωB97M(2)"], "in_ωB97M-V": {"set_by": "the products' parting", "ΔH_kJ_per_mol": 68, "log10_of_the_prefactor_of_exp(−ΔH/RT)_per_s": 20.4}}, "300 °C": "In every method it's at the cap that kT/h sets, 10^13.1 per s, so the energies don't limit it.", "400 °C": "In every method it's at the cap that kT/h sets, 10^13.1 per s, so the energies don't limit it."}, "species": [{"species": "[Sb(OH)3]2", "name": "trihydroxoantimony dimer", "formula": "H6O6Sb2", "spin": "singlet", "starts_relaxed": {"by the learned potential": 80, "by DFT, until clearly higher": 7}, "in_PBE0-D3(BJ)": {"bonds_to_the_centre": [{"ligand": "OH", "count": 1, "distances_Å": {"Sb–O": 1.936}, "bond_order": 0.8, "relaxed_force_constant_N_per_m": 332, "ligand's_intrinsic_charge_e": -0.51}, {"ligand": "OH", "count": 2, "distances_Å": {"Sb–O": 1.967}, "bond_order": 0.73, "relaxed_force_constant_N_per_m": 285, "ligand's_intrinsic_charge_e": -0.52}, {"ligand": "OH", "count": 1, "binds": "bridging", "distances_Å": {"Sb–O": [2.024, 2.43]}, "sum_of_those_bonds'_orders": 0.84, "ligand's_intrinsic_charge_e": -0.46}, {"ligand": "OH", "count": 1, "distances_Å": {"Sb–O": 1.998}, "bond_order": 0.69, "relaxed_force_constant_N_per_m": 256, "ligand's_intrinsic_charge_e": -0.53}, {"ligand": "OH", "count": 1, "distances_Å": {"Sb–O": 1.981}, "bond_order": 0.68, "relaxed_force_constant_N_per_m": 259, "ligand's_intrinsic_charge_e": -0.48}], "angles_degrees": {"O–Sb–O": [90, 92, 96]}, "distance_between_the_centres_Å": 3.722, "bond_order_between_the_centres": 0.0, "centre's_charge_e": {"intrinsic": 1.49, "Bader": 1.96}, "dipole_moment_D": 3.34, "highest_filled_level_eV": -7.47, "orbital_gap_eV": 6.52, "zero_point_energy_kJ_per_mol": 218.9, "entropy_at_298_K_J_per_mol_K": 481, "strongest_harmonic_infrared_bands_[cm⁻¹,km/mol]": [[528, 232], [568, 139], [643, 126], [3594, 450], [3854, 178]], "atoms_Å": "Sb 0.000 0.000 0.000; O 0.480 0.693 -1.743; H 0.923 0.001 -2.267; O 1.360 1.099 0.901; H 1.870 1.582 0.244; O 1.282 -1.566 -0.024; H 2.157 -1.259 0.232; Sb 0.874 -3.102 -1.863; O 1.701 -1.605 -2.843; H 1.527 -1.755 -3.779; O 0.005 -3.582 -3.597; H -0.061 -4.523 -3.765; O -0.791 -2.143 -1.379; H -1.380 -2.145 -2.140"}}, {"species": "Sb(OH)3", "name": "trihydroxoantimony", "formula": "H3O3Sb", "spin": "singlet", "starts_relaxed": {"by the learned potential": 32, "by DFT, until clearly higher": 3}, "in_PBE0-D3(BJ)": {"bonds_to_the_centre": [{"ligand": "OH", "count": 2, "distances_Å": {"Sb–O": 1.947}, "bond_order": 0.78, "relaxed_force_constant_N_per_m": 308, "ligand's_intrinsic_charge_e": -0.49}, {"ligand": "OH", "count": 1, "distances_Å": {"Sb–O": 1.962}, "bond_order": 0.75, "relaxed_force_constant_N_per_m": 315, "ligand's_intrinsic_charge_e": -0.5}], "angles_degrees": {"O–Sb–O": [89, 98, 99]}, "centre's_charge_e": {"intrinsic": 1.48, "Bader": 1.92}, "dipole_moment_D": 1.77, "highest_filled_level_eV": -8.13, "orbital_gap_eV": 7.11, "zero_point_energy_kJ_per_mol": 103.8, "entropy_at_298_K_J_per_mol_K": 347, "strongest_harmonic_infrared_bands_[cm⁻¹,km/mol]": [[295, 74], [605, 127], [624, 143], [837, 137], [3902, 78]], "atoms_Å": "Sb 0.000 0.000 0.000; O 0.508 -0.675 1.754; H 1.047 -0.055 2.253; O 1.794 0.507 -0.613; H 2.359 -0.226 -0.863; O -0.331 1.856 0.463; H 0.471 2.376 0.352"}}], "notes_on_the_results": {"remarks": ["The dimer is bridged by 1 OH."]}, "run_times": ["search over shapes, conformers and spins, with the learned potential OrbMol-v2, 2 runs (7 to 14 atoms): 33 to 231 s each on 4 vCPUs (AMD EPYC).", "PBE0-D3(BJ) relaxations and vibrations, in the DFT code (14 atoms): 846 s on 8 vCPUs (AMD EPYC).", "single points in four functionals, with PBE0's charges and bond orders, in the DFT code (14 atoms): 149 s on 8 vCPUs (AMD EPYC).", "PBE0-D3(BJ) relaxations and vibrations, in the DFT code (7 atoms): 263 s on 4 vCPUs (AMD EPYC).", "single points in four functionals, with PBE0's charges and bond orders, in the DFT code (7 atoms): 73 s on 4 vCPUs (AMD EPYC).", "PBE0 single points without and with spin–orbit coupling, in the DFT code (14 atoms): 16 s on 8 vCPUs (AMD EPYC).", "CCSD(T) in a triple-zeta basis, and MP2 in a quadruple-zeta one, in the DFT code (14 atoms): 396 s on 16 vCPUs (AMD EPYC).", "PBE0 single points without and with spin–orbit coupling, in the DFT code (7 atoms): 9 s on 4 vCPUs (AMD EPYC).", "CCSD(T) in a triple-zeta basis, and MP2 in a quadruple-zeta one, in the DFT code (7 atoms): 25 s on 8 vCPUs (AMD EPYC)."]}